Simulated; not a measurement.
{"formula": "KCrSe2", "space_group": "R-3m", "property": "electric field gradients and quadrupole couplings", "method": {"name": "r²SCAN", "program": "dft", "known_error": "In our tests on 74 crystals, none a known magnet or with a U, 83 quadrupole couplings lay typically 10% from the measured ones, but small ones can be far off, and in four salts with nearly degenerate d orbitals Fe's Mössbauer splittings were mostly 1.6 to 3 times too large."}, "notes": ["The gradients are for atoms at rest. Vzz is the tensor's principal value of largest size. A coupling is the size of eQVzz/h, for the isotope's tabulated quadrupole moment Q (Stone, IAEA, INDC(NDS)-0833, 2021).", "The gradients are those of the magnetic state, whose order, uneven filling of the orbitals or slight distortion can give a site a gradient or an asymmetry that the structure's symmetry forbids. Where it makes a site's atoms differ, the largest is given. An NQR line leaves out the hyperfine field of that order, which would split it.", "The remaining notes are on the crystal's structure and ground state.", "r²SCAN can choose the wrong magnetic order, or give one to a crystal that really has none."], "caution": "The crystal's structure or ground state is in some doubt; see the notes after the results.", "structure": {"cell": {"a": 3.835, "c": 22.163}, "sites": [["K", "3a", 0, 0, 0], ["Cr", "3b", 0, 0, 0.5], ["Se", "6c", 0, 0, 0.2269]], "relaxed_in": "r²SCAN", "starting_structure": "a calculated one from the Alexandria database"}, "values": {"sites": {"K": {"Vzz_1e21_V_per_m2": -2.56, "asymmetry": 0.0, "Vzz_axis": "along c", "isotope": "39K", "quadrupole_coupling_size_MHz": 3.74, "highest_NQR_line_MHz": 1.87}, "Cr": {"Vzz_1e21_V_per_m2": 0.89, "asymmetry": 0.0, "isotope": "53Cr", "quadrupole_coupling_size_MHz": 3.24, "highest_NQR_line_MHz": 1.62}, "Se": {"Vzz_1e21_V_per_m2": -4.25, "asymmetry": 0.0}}}, "ground_state": {"method": "r²SCAN", "program": "dft", "energy_above_hull_meV_per_atom": 0, "magnetic_order": "ferromagnetic", "kind_of_order_is_decided_in_this_method": false}, "notes_on_the_results": {"notes": ["The remaining notes are on the crystal's structure and ground state.", "The magnetic order is undecided, since the lowest states are too close to rank with confidence.", "The gap depends on the order: in r²SCAN and on the same k-points, another state, with opposed spins and no net moment, has a gap that is 0.13 eV wider.", "Without a U, the gap in r²SCAN of a compound with moments on an open d shell can be several times too narrow."]}, "run_times": {"this_property": ["r²SCAN single point with electric field gradients (4 atoms, 400 k-points, spin-polarised): 11 s on 4 vCPUs (AMD EPYC)."]}}